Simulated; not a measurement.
{"formula": "ZnMnGa4S8", "space_group": "P-4", "property": "magnetic ordering temperature, exchange couplings and magnons", "method": {"name": "r²SCAN fit to collinear orders' energies, with a classical Monte Carlo", "program": "The DFT code and UppASD 6.0.2", "known_error": "On insulators in our tests, it came within a quarter of the measured ordering temperature for 8 of 17, and was mostly too high."}, "notes": ["The couplings are from the energies of collinear orders, with the relaxed crystal held. 10 runs were made, in cells of up to 28 atoms. The k-meshes have 18 to 27 points.", "The magnons are from linear spin-wave theory without anisotropy.", "The Curie–Weiss temperature is much rougher than an ordering temperature, and can have the wrong sign where couplings compete.", "A coupling's neighbours are the number of such pairs that an atom of its first site has, on average.", "With the same couplings, quantum spins S would have mean-field and Curie–Weiss temperatures (S + 1)/S times as large as these classical ones.", "For Cr, Mn, Fe and Ni, r²SCAN's couplings are about 1.2 to 2.2 times too strong (judging by Alaei et al., arXiv:2504.15764). Classical spins order too low, which partly hides that in the temperature.", "The remaining notes are on the crystal's structure and ground state.", "r²SCAN can choose the wrong magnetic order, or give one to a crystal that really has none."], "caution": "Some of these results are doubtful; see the notes after them.", "structure": {"cell": {"a": 5.377, "c": 10.355}, "sites": [["Zn", "1a", 0, 0, 0], ["Mn", "1d", 0.5, 0.5, 0.5], ["Ga", "1b", 0, 0, 0.5], ["Ga", "1c", 0.5, 0.5, 0], ["Ga", "2g", 0, 0.5, 0.2478], ["S", "4h", 0.2385, 0.2426, 0.6324], ["S", "4h", 0.2523, 0.7421, 0.8712]], "relaxed_in": "r²SCAN", "starting_structure": "a calculated one, made by putting other elements into a structure from the Materials Project or the Crystallography Open Database and relaxing it with the learned potential PET-OMat"}, "values": {"neel_temperature_K": 12, "mean_field_temperature_K": 22, "curie_weiss_temperature_K": -31, "model_keeps_the_order": true, "magnon_bandwidth_meV": 2.8, "fastest_magnon_speed_km_per_s": 2.2, "slowest_magnon_speed_km_per_s": 0.49, "mean_spins_with_what_they_induce_μB": {"Mn": 5.0}, "chief_couplings": [{"pair": "Mn–Mn", "distance_Å": 5.38, "neighbours": 4, "spins": "half opposed", "J_meV": -0.6}, {"pair": "Mn–Mn", "distance_Å": 7.6, "neighbours": 4, "spins": "opposed", "J_meV": -1.41}, {"pair": "Mn–Mn", "distance_Å": 10.36, "neighbours": 2, "spins": "opposed", "J_meV": -0.04}]}, "ground_state": {"method": "r²SCAN", "program": "dft", "energy_above_hull_meV_per_atom": 1, "magnetic_order": "antiferromagnetic"}, "notes_on_the_results": {"notes": ["They are fitted to E = −Σ J e·e over pairs of unit vectors, so a positive J favours parallel spins. There are 3 couplings, out to 10.4 Å, which take in those of longer bonds. The fit misses the energies by 0.00 meV per spin, where those energies span 6.9 meV per spin.", "All of one atom's couplings add up to: Mn +5.71 meV. In such a sum each counts as positive where it favours this order. In the model, parallel spins lie 6.9 meV per spin above this order, with the structure held.", "In the model this order is stable against every small turn, so no spiral, canting or other order lies lower.", "In one direction its order has next to no stiffness, since its layers or chains are hardly coupled or since couplings cancel, and a lone layer or chain of such spins never quite orders. So the Monte Carlo's figure is only an estimate: the temperature at which the order spreads across the finite sample that was simulated, or across one of its layers. Whether and where the real crystal orders would depend on its anisotropy and on quantum fluctuations, which are left out.", "The remaining notes are on the crystal's structure and ground state.", "Without a U, the gap in r²SCAN of a compound with moments on an open d shell can be several times too narrow."]}, "run_times": {"this_property": ["r²SCAN single point, 8 runs (28 atoms, spin-polarised): from 11 s (3×3×3 k-mesh) to 32 s (20 k-points) on 16 vCPUs, summing to 2.3 min.", "r²SCAN single point, 2 runs (28 atoms, 18 k-points, spin-polarised): 31 s each on 4 vCPUs (AMD EPYC).", "UppASD, classical Heisenberg Monte Carlo temperature scan with the model's ground state and spin waves (2 spins and 10 couplings per cell, supercells of some thousands of spins): 16 s on 16 vCPUs (Intel Xeon).", "Together these used 45 vCPU-minutes."]}}